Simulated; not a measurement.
{"formula": "CaMg3Si4O12", "space_group": "C2", "property": "refractive index and optical absorption", "method": {"name": "r²SCAN by independent particles, moved to HSE06's gap, without excitons, local fields, phonons or spin–orbit coupling", "program": "dft", "known_error": "In our tests on 54 crystals with direct gaps over 1.2 eV, it missed the refractive index measured below the gap by 3% on average, while Abbe numbers were about a quarter too high, and absorption near the edge was often only half the measured."}, "notes": ["The onsets share the error of HSE06's gap. In our tests on 19 crystals other than halides to which it gave over 6 eV, HSE06 missed the measured gap, mostly an edge of absorption, by 0.65 eV on average, and was usually too narrow.", "The remaining notes are on the crystal's structure and ground state.", "The gap in r²SCAN is typically 20 to 30% too narrow, by our tests."], "structure": {"cell": {"a": 9.721, "b": 8.889, "c": 5.247, "beta": 107.2}, "sites": [["Ca", "2a", 0, 0.0005, 0], ["Mg", "2a", 0, 0.6086, 0], ["Mg", "2b", 0, 0.447, 0.5], ["Mg", "2b", 0, 0.7966, 0.5], ["Si", "4c", 0.2068, 0.2908, 1.0033], ["Si", "4c", 0.2103, 0.1064, 0.5109], ["O", "4c", 0.1157, 0.6105, 0.3944], ["O", "4c", 0.1199, 0.7896, 0.8969], ["O", "4c", 0.1231, 0.4432, 0.8887], ["O", "4c", 0.1388, 0.9467, 0.4226], ["O", "4c", 0.1476, 0.2179, 0.2443], ["O", "4c", 0.1495, 0.1699, 0.7521]], "relaxed_in": "r²SCAN", "starting_structure": "a calculated one from the Materials Project"}, "values": {"refractive_index_at_long_wavelengths": 1.64, "electronic_permittivity": 2.69, "refractive_index_at_589_nm": 1.65, "refractive_index_at_589_nm_by_polarisation": {"at 32° from a": 1.64, "along b": 1.65, "at 49° from c": 1.66}, "birefringence_at_long_wavelengths": 0.022, "birefringence_at_589_nm": 0.023, "abbe_number": 77, "onset_of_direct_absorption_at_1_per_μm_eV": 6.91, "onset_above_band_gap_eV": 0.18, "onset_of_direct_absorption_at_10_per_μm_eV": 8.14, "direct_absorption_at_589_nm_per_μm": 0, "efficiency_of_an_ideal_solar_cell_0.5_μm_thick_by_direct_absorption_percent": 0.0}, "ground_state": {"method": "r²SCAN", "program": "dft", "energy_above_hull_meV_per_atom": 16, "magnetic_order": "none"}, "notes_on_the_results": {"notes": ["Every transition is moved up by 1.06 eV, which makes the least direct gap 6.74 eV, as in HSE06. That is also its band gap, to within 0.02 eV.", "The transition across r²SCAN's least direct gap, at Γ, is allowed: its Kane energy 2|p|²/m is 1.24 eV, as a mean over polarisations.", "Some polarisation reaches 1 per μm at 6.76 eV, and at 7.34 eV all of them do, a spread of 0.58 eV. The first polarisation lies at 23° from c and the last along b, 90° apart.", "Up to 14 eV, the mean ε₂, smoothed, has a peak of 3.2 at 10.9 eV."]}, "run_times": {"this_property": ["HSE06 single point with band energies (20 atoms, 30 k-points, bands at 5 k-points): 22 s on 16 vCPUs (AMD EPYC).", "r²SCAN single point with independent-particle optics, 2 runs (20 atoms, 90 k-points): 32 s (1 k-point for the optics, 42 empty bands) and 8.6 min (60 empty bands) on 4 vCPUs (AMD EPYC).", "Together these used 42 vCPU-minutes."]}}